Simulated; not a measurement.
{"property": "capture of carriers at a defect's level", "host": "β-Ga₂O₃", "formula": "Ga2O3", "space_group": "C2/m", "defect": "an interstitial C", "symbol": "C_i", "level": "(+4/+3)", "series": ["Capture at the levels of C_i in β-Ga₂O₃", "Capture at the (+4/+3) level of C_i in β-Ga₂O₃, alone and with a neighbouring defect", "Capture at the (+4/+3) level of interstitials in β-Ga₂O₃", "Capture at the (+4/+3) level of interstitial C, in several hosts"], "method": "Every value is calculated by DFT, and not measured, in our plane-wave PAW DFT code. Each is under its method's name: the screened hybrid HSE06; DD-r²SCAN, which is r²SCAN with a share of 1/ε∞ = 0.265 of unscreened exact exchange; the middle-range hybrid HISS; or plain r²SCAN, whose gap is too narrow. The cell has 170 sites, on r²SCAN's lattice, with one mean-value k-point and smooth cutoffs centred on 510 eV (HSE06 and HISS) and 540 eV (DD-r²SCAN and r²SCAN). Each charge's start came from a search of many sites, shapes and spins in r²SCAN and HSE06. HSE06 relaxed those starts. To find two states that a downhill path joins, one charge's structure is then given the other charge and relaxed. Each method relaxed both states at those spins, and followed each along the line through the minima, with closed shells kept unpolarised. Lower electronic states were searched for at both minima's structures, and not at the other points. The points take a looser SCF tolerance than the default, which moved a test's energy by under 0.2 meV. Where the carrier leaves its orbital on the defect, the difference of the two curves is extended as a straight line. Levels have Kumagai and Oba's correction (Phys. Rev. B 89, 195205), and count from that method's own band edges. The ions beyond the cell are added, as a second vibration that a point charge displaces, to the relaxation energies, Huang–Rhys factors, light, barriers and cross-sections. Cross-sections follow Alkauskas, Yan and Van de Walle (Phys. Rev. B 90, 075202), on each method's anharmonic curves. All take HSE06's electron–phonon coupling with the bands within 26 meV of the edge, uncorrected for the cell's charge, and a point charge's Sommerfeld factor at HSE06's harmonic mean mass. That analysis is by our own code. There is no spin–orbit coupling, dispersion term, vibrational entropy or narrowing of the gap by vibrations.", "lab_check": {"result": "This kind missed most of the marks that were set before it was compared with measurements. Only its levels passed. The figures are HSE06's, mostly for Si, Ge and GaN, and no gate oxide or silicon nitride was checked.", "levels": "Passed in HSE06 and DD-r²SCAN, and missed in the other two. 55 of 57 were found, and missed by 0.13 eV on average (10% of the gap), and by up to 0.67. DD-r²SCAN's missed by 0.13, HISS's by 0.18 and r²SCAN's by 0.28. Differences within a host missed by 0.14 eV, which is 90% of their mean size, though those over 0.2 eV had the right sign in 93% of pairs. The only three in oxides (Ga₂O₃ and ZnO) were all about 0.4 eV too shallow (34 to 71% of their depth). HSE06's gaps of GaN and AlN are 8% too narrow, and the other hybrids' 5 to 16% too wide. Oxides' gaps may be further off.", "relaxation_energies": "Missed. 20 were too large by 0.17 eV on average (53% of the measured mean), as an offset and not a factor, and the other hybrids' were larger still. In GaN about 0.07 eV of that comes from how the measured ones are defined. Changes within a host were good to 28%, and those over 0.1 eV had the right sign in 96% of pairs. Ten phonon energies were 37% too low, largely as they leave out the ions beyond the cell.", "light": "Missed. All 16 energies were too low, by 0.45 eV on average (17%; DD-r²SCAN's missed by 12% and HISS's by 11%) and by up to 1.3 in ZnO, though changes over 0.2 eV within a host all had the right sign. Ten widths in GaN were within 11% on average, but their order was unreliable.", "cross_sections": "Missed badly. 30 of 44 got a value. The 16 that release under three times their relaxation energy were off by a median factor of 10, and by up to 10⁵. The other 14 were off by a median factor of about 6,000, and by up to 10¹⁰ or more, nearly all too low, as were all 7 at attractive centres.", "barriers": "Missed. The cross-sections' own had a value for only 11, which missed by 0.02 eV on average, or as much as their size. Of the 16 classical barriers on the curves, 8 were under 0.1 eV, and the rest were 0.12 to 2.3 eV. So a high barrier or a small cross-section here doesn't show that the real capture is slow."}, "known_error": "A random sample, of 69 levels of 25 defects, was repeated in HSE06 in a cell about twice as large, at one k-point. In gaps over 2 eV the levels moved by 0.3% of the gap on average, the relaxation energies by 1.5% of their mean and the barriers by 5% of theirs. In narrower gaps those were 1.3%, 7% and 27%, the last mostly in a few cases. Cross-sections typically moved under twofold, but at worst by over 10⁵ (in Ge). By the later, fuller set of those repeats, about one in nine distances between the minima, and one in seven Huang–Rhys factors, moved by 10% or more. Searching 26 crossings in all coordinates changed their barriers by about 20% of their mean, and lowered 5 by over 0.1 eV. In a small cell, VASP's HSE06 repeated 172 sums of the two relaxation energies to 0.3% of their mean in the wider gaps, and to 0.5% in the narrower. In one more it ended in another electronic state, and was 55% higher. A barrier that rests on an extended curve is rough. Searching 47 defects again, with three times the random moves, found a state that was over 0.1 eV lower at 5 of their 154 stable charges (3%), all in oxides.", "definitions": "Q is the mass-weighted distance along the straight line from the higher charge's minimum (x = 0) to the lower's (x = 1). A charge's relaxation energy is its energy at the other's structure above its own minimum. Its phonon energy is from the cell's curvature along Q about that minimum, and its Huang–Rhys factor counts the phonons in its relaxation. A barrier on the curves is the least classical energy at which the two states meet, with the carrier at its band's edge. Tunnelling or a crossing off the line can make a real activation energy far lower, and a repulsive centre's field adds to it. Marcus's is (released − λ)²/4λ, for the mean relaxation energy λ, where the two are within twofold. A capture is inverted if it releases more than the final charge's relaxation energy. Light's energies are vertical ones, between the level and that band's edge. They're given where they lie in the gap and both charges keep the carrier on the defect, and don't show that it glows. A width is at half height, for a Gaussian. It takes one vibration along the line for all those in the cell, and so is narrower than they would give wherever soft and stiff ones both take part. A cross-section is for direct capture by many phonons alone, into one final structure, and is the coefficient over √(3kT/m), with the density-of-states mass. It leaves out capture through excited or hydrogen-like states, other vibrations, Auger capture and light, so a real one can be far larger. The carrier is taken to be in its band, though many oxides trap holes by themselves. A host's atom between the sites, with an empty site beside it, has sometimes just swung aside by about 1 Å, with its bonds whole. A small v is a vacancy.", "notes_with_values_in_HSE06_unless_they_name_another_method": ["In this host HSE06 traps a hole with no defect, about 0.24 eV from its band's edge. So a defect binds one only by as much as its level is deeper than that."], "band_gap_eV": {"HSE06": 4.21, "DD-r²SCAN": 5.54, "HISS": 5.39, "r²SCAN": 3.02}, "level_above_valence_band_eV": {"HSE06": 2.72, "DD-r²SCAN": 3.34, "HISS": 3.38, "r²SCAN": 1.73}, "distance_between_the_minima_u½Å": {"HSE06": 2.93, "DD-r²SCAN": 3.02, "HISS": 3.07, "r²SCAN": 2.87}, "longest_move_of_an_atom_Å": {"HSE06": 0.24, "DD-r²SCAN": 0.23, "HISS": 0.22, "r²SCAN": 0.24}, "part_of_each_relaxation_energy_from_ions_beyond_the_cell_eV": 0.3, "states": [{"charge": 4, "net_spin_μB": 0, "structure_in_HSE06": "One C lies between the sites, with 3 O at 1.28 Å. Of the host's other atoms, these have drawn apart: Ga–O from 1.94 to 2.84 Å and Ga–O from 1.94 to 2.83 Å.", "relaxation_energy_eV": {"HSE06": 2.27, "DD-r²SCAN": 2.4, "HISS": 2.44, "r²SCAN": 2.09}, "phonon_energy_meV": {"HSE06": 44, "DD-r²SCAN": 44, "HISS": 43, "r²SCAN": 43}, "Huang_Rhys_factor": {"HSE06": 49.0, "DD-r²SCAN": 52.0, "HISS": 53.0, "r²SCAN": 45.0}}, {"charge": 3, "net_spin_μB": 1, "structure_in_HSE06": "One C lies between the sites, with 3 O at 1.35 to 1.37 Å. Of the host's other atoms, these have drawn apart: Ga–O from 1.94 to 2.73 Å and Ga–O from 1.94 to 2.72 Å.", "relaxation_is_a_rough_one_from_an_extended_curve_in": "HSE06, DD-r²SCAN, HISS and r²SCAN", "relaxation_energy_eV": {"HSE06": 2.1, "DD-r²SCAN": 1.98, "HISS": 2.04, "r²SCAN": 1.85}, "phonon_energy_meV": {"HSE06": 47, "DD-r²SCAN": 47, "HISS": 46, "r²SCAN": 46}, "Huang_Rhys_factor": {"HSE06": 42.0, "DD-r²SCAN": 40.0, "HISS": 41.0, "r²SCAN": 38.0}}], "electron_capture": {"reaction": "C_i(+4) + e⁻ → C_i(+3)", "centre": "attractive", "energy_released_eV": {"HSE06": 1.49, "DD-r²SCAN": 2.2, "HISS": 2.01, "r²SCAN": 1.29}, "barrier_rests_on_an_extended_curve_in": "HSE06, DD-r²SCAN, HISS and r²SCAN", "barrier_on_the_curves_eV": {"HSE06": 0.05, "DD-r²SCAN": 0.01, "HISS": 0.0, "r²SCAN": 0.05}, "Marcus's_barrier_eV": {"HSE06": 0.05, "DD-r²SCAN": 0.0, "HISS": 0.01, "r²SCAN": 0.06}, "absorbed_light_that_frees_the_carrier_eV": {"HSE06": 3.76, "DD-r²SCAN": 4.6, "HISS": 4.45}, "doubts_on_the_cross_section": "A value over 1.6e-13 cm² passes what s-wave scattering allows at 300 K, so it only shows that the capture is very fast.", "direct_multiphonon_cross_section_at_300_K_cm²": {"HSE06": 8.3e-13, "DD-r²SCAN": 4.5e-12, "HISS": 5.2e-12, "r²SCAN": 8.5e-13}, "its_range_among_the_hybrids_in_decades": 0.8, "in_HSE06": {"coupling_eV_per_u½Å": 0.14, "coupling_taken_at": "C_i(+3)", "Sommerfeld_factor_at_300_K": 31.0, "coefficient_at_300_K_cm³_per_s": 1.9e-05, "cross_section_cm²": {"150 K": 1.2e-12, "450 K": 6.7e-13}, "its_activation_energy_near_300_K_eV": -0.01}}, "hole_capture": {"reaction": "C_i(+3) + h⁺ → C_i(+4)", "centre": "repulsive", "energy_released_eV": {"HSE06": 2.72, "DD-r²SCAN": 3.34, "HISS": 3.38, "r²SCAN": 1.73}, "barrier_on_the_curves_eV": {"HSE06": 0.03, "DD-r²SCAN": 0.12, "HISS": 0.11, "r²SCAN": 0.02}, "Marcus's_barrier_eV": {"HSE06": 0.03, "DD-r²SCAN": 0.15, "HISS": 0.14, "r²SCAN": 0.01}, "emitted_light_eV": {"HSE06": 0.45, "DD-r²SCAN": 0.94, "HISS": 0.94}, "doubts_on_the_cross_section": "In HSE06, DD-r²SCAN, HISS and r²SCAN the curves cross close to the minimum at which the coupling was taken, where a coupling that is linear in the move vanishes, so the cross-section may be off tenfold or more, mostly by being too small. A point charge overstates the repulsion of so heavy or weakly screened a carrier.", "direct_multiphonon_cross_section_at_300_K_cm²": {"HSE06": "under 1e-24", "DD-r²SCAN": "under 1e-24", "HISS": "under 1e-24", "r²SCAN": "under 1e-24"}, "in_HSE06": {"coupling_eV_per_u½Å": 0.0058, "coupling_taken_at": "C_i(+3)", "Sommerfeld_factor_at_300_K": 1.7e-12}}, "agreement_between_methods": {"the_level_lies": {"in the gap's upper half": "HSE06, DD-r²SCAN, HISS and r²SCAN"}, "the_lower_barrier_on_the_curves_is": {"neither, within 0.05 eV or both too high": "HSE06 and r²SCAN", "the electron's": "DD-r²SCAN and HISS"}, "the_electron's_capture_is": {"not inverted": "HSE06, HISS and r²SCAN", "inverted": "DD-r²SCAN"}, "the_hole's_capture_is": {"inverted": "HSE06, DD-r²SCAN and HISS", "not inverted": "r²SCAN"}, "range_of_λ_among_the_hybrids_as_percent_of_its_mean": 3}, "atoms_in_HSE06": {"orbital_that_takes_the_carrier": "By Löwdin's projections at x = 0.5 and one k-point, which can make like atoms differ, it has 44% on C1 (mostly p), 9% on O2 (mostly p), 9% on O3 (mostly p) and 7% on O1 (mostly p), and 4% on the half of the atoms that is furthest from the defect.", "bonds_and_near_distances_that_change_most_Å_from_+4_to_+3": ["O2–Ga1 2.380 → 2.154", "Ga1–O3 2.381 → 2.161", "Ga2–O1 2.109 → 1.959", "O2–C1 1.283 → 1.365", "C1–O3 1.284 → 1.365", "Ga3–O1 2.410 → 2.343"], "columns": "atom | place at x = 0, in Å from the defect's middle | move to x = 1, in Å | moments at x = 0 and 1, in μB | Bader charges likewise", "nearest_atoms": ["C1 | 0.00 0.00 0.00 | 0.08 0.01 0.22 | 0.00 0.46 | 2.36 1.64", "O1 | -1.22 0.00 0.38 | -0.03 0.00 0.02 | 0.00 0.09 | -1.31 -1.28", "O2 | 0.62 -1.10 -0.21 | 0.03 -0.02 -0.09 | 0.00 0.11 | -1.30 -1.26", "O3 | 0.62 1.10 -0.21 | 0.03 0.03 -0.09 | 0.00 0.11 | -1.30 -1.26", "O4 | -0.52 -0.01 -2.45 | -0.05 0.00 -0.02 | 0.00 0.01 | -1.34 -1.34", "Ga1 | 1.48 0.00 -2.14 | -0.09 0.00 0.16 | 0.00 0.02 | 2.02 2.04", "Ga2 | -2.12 0.00 -1.53 | 0.06 0.00 0.14 | 0.00 0.02 | 1.97 1.97", "Ga3 | -1.89 1.66 1.99 | 0.03 -0.03 -0.03 | 0.00 0.00 | 2.05 2.05"]}, "curves_in_HSE06": {"columns": "x | Q in u½Å | the cell's energy in eV above its own minimum, of C_i(+4) | of C_i(+3). Brackets mark a point that the curve leaves out, as one charge's electrons are changing their state there or before it, and a dash one that wasn't obtained.", "points": ["-1.20 | -3.52 | 2.589 | (3.516)", "-0.87 | -2.55 | 1.390 | (2.327)", "-0.56 | -1.64 | 0.592 | (1.534)", "-0.27 | -0.78 | 0.135 | (1.077)", "0.00 | 0.00 | 0.000 | (0.921)", "0.25 | 0.73 | 0.124 | (0.843)", "0.50 | 1.46 | 0.497 | 0.478", "0.75 | 2.19 | 1.118 | 0.132", "1.00 | 2.93 | 1.968 | 0.000", "1.26 | 3.69 | 3.057 | 0.159", "1.50 | 4.40 | 4.185 | 0.604", "1.77 | 5.17 | (5.405) | 1.395", "2.05 | 5.99 | (6.676) | 2.583"]}, "repeats": {"HSE06_in_80_sites_at_one_k_point": {"note": "A relaxation energy is a rough one, from an extended curve.", "level_above_valence_band_eV": 2.71, "distance_u½Å": 2.63, "relaxation_energies_eV": [2.25, 2.13], "barriers_eV": {"electron": 0.05, "hole": 0.03}}, "HSE06_in_340_sites_at_one_k_point": {"note": "A relaxation energy is a rough one, from an extended curve.", "level_above_valence_band_eV": 2.73, "distance_u½Å": 3.14, "relaxation_energies_eV": [2.28, 2.13], "barriers_eV": {"electron": 0.05, "hole": 0.03}, "cross_sections_at_300_K_cm²": {"electron": 6.5e-13, "hole": "under 1e-24"}}}, "host_crystal": {"primitive_cell_Å": ["0.0000 3.0398 0.0000", "-1.3888 0.0000 5.6410", "6.1283 -1.5199 0.0022"], "supercell_matrix": [[-2, -2, -1], [-4, 1, 0], [1, -1, -2]], "nearest_image_Å": 12.6, "means_over_directions_in_r²SCAN": {"optical_permittivity": 3.78, "static_permittivity": 11.0, "mean_longitudinal_optical_phonon_meV": 80}, "masses_of_one_band_and_valley_in_HSE06": {"electron": {"density_of_states": 0.27, "harmonic_mean": 0.27}, "hole": {"density_of_states": 3.7, "harmonic_mean": 3.6}}}, "notes_on_the_results": {"notes_with_values_in_HSE06_unless_they_name_another_method": ["C_i(+3) is never the lowest charge (a negative U), by at least 0.42 eV: +4 and +2 are equal at 2.29 eV from the valence band's edge."]}, "run_times": ["HSE06 relaxation and search for lower electronic states in our DFT code, 3 runs (171 atoms): 20 to 38 s each on one H200.", "HSE06 in our DFT code: both charges' relaxations, the points of both curves, and the searches for lower electronic states, 3 runs (81 to 341 atoms): 107 to 593 s each on one H200.", "HSE06 relaxation of the perfect supercell, and band edges in the primitive cell, in our DFT code, 3 runs (80 to 340 atoms): 13 to 27 s each on one H200.", "HSE06 electron–phonon couplings with the band edges in our DFT code, 2 runs (171 to 341 atoms): 111 to 552 s each on one H200.", "DD-r²SCAN in our DFT code: both charges' relaxations, the points of both curves, and the searches for lower electronic states (171 atoms): 250 s on one H200.", "DD-r²SCAN relaxation of the perfect supercell, and band edges in the primitive cell, in our DFT code (170 atoms): 17 s on one H200.", "HISS in our DFT code: both charges' relaxations, the points of both curves, and the searches for lower electronic states (171 atoms): 261 s on one H200.", "HISS relaxation of the perfect supercell, and band edges in the primitive cell, in our DFT code (170 atoms): 51 s on one H200.", "r²SCAN in our DFT code: both charges' relaxations, the points of both curves, and the searches for lower electronic states (171 atoms): 1,633 s on 32 vCPUs (Intel Xeon).", "r²SCAN relaxation of the perfect supercell, and band edges in the primitive cell, in our DFT code (170 atoms): 20 s on 32 vCPUs (AMD EPYC).", "HSE06 search for the two states' crossing in all coordinates, in our DFT code, 2 runs (171 atoms): 249 to 533 s each on one H200."]}